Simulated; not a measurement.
{"formula": "Ca2AlNbO6", "space_group": "P2_1/c", "property": "the electronic and static permittivities, Born charges and optical vibrations at Γ", "method": {"name": "the dielectric response, starting from the crystal as relaxed in r²SCAN", "program": "our DFT code", "run_in": "r²SCAN", "as_run": ["Our DFT code calculated the response to a field and the vibrations at Γ by perturbation theory in r²SCAN, for the relaxed crystal."], "by_quantity": ["birefringence: r²SCAN, of the electrons alone, at long wavelengths; in size", "refractive index: r²SCAN, of the electrons alone, at long wavelengths"], "in_general": "Perturbation theory gives the electronic permittivity and, except in most magnets, the Born charges. Where it can't take the ground state's functional, another stands in. Harmonic vibrations give the ions' part. Against measurements, r²SCAN's electronic permittivity was typically 5% off (HSE06's 2%), at worst 31% high or 66% low, and the top frequency 3%. Across 120 crystals, r²SCAN's static permittivity was typically 4% off below 20, and 21% above. Our DFT code gives the electrons' response and force constants. A repeat uses VASP. Our own scripts take slopes where runs give only forces or Berry phases, impose symmetry and sum rules, find the modes, and apply Gonze and Lee's formulas."}, "notes": ["Our DFT code calculated the response to a field and the vibrations at Γ by perturbation theory in r²SCAN, for the relaxed crystal."], "values": {"electronic_permittivity": 4.24, "static_permittivity": 23.5, "refractive_index": 2.058, "birefringence": 0.016, "lowest_optical_vibration_at_Γ_in_cm⁻¹": 125, "highest_vibration_at_Γ_without_the_longitudinal_shift_in_cm⁻¹": 831, "highest_vibration_at_Γ_with_the_longitudinal_shift_in_cm⁻¹": 831}, "structure": {"cell": {"a": 5.36, "b": 5.425, "c": 9.296, "beta": 125.08}, "sites": [["Ca", "4e", 0.2414, 0.0368, 0.749], ["Al", "2a", 0, 0, 0], ["Nb", "2d", 0.5, 0, 0.5], ["O", "4e", 0.1698, 0.2171, 0.4626], ["O", "4e", 0.2449, 0.7085, 0.462], ["O", "4e", 0.3171, 0.0164, 0.2449]], "relaxed_in": "r²SCAN", "starting_structure": "a calculated one from the Open Quantum Materials Database"}, "notes_on_the_results": {"notes": ["Electronic permittivity ε∞, with the ions held: 4.23 along b, and from 4.20 to 4.27 in the plane of a and c, with a mean of 4.24. Well below the gap and above the vibrations, the mean gives a refractive index of 2.058, and the birefringence is 0.016.", "Born charges in e, as means over directions: Ca +2.46, Al +3.95, Nb +6.22, O1 −2.51 (principal values −3.79, −1.87 and −1.86), O2 −2.52 (principal values −3.88, −1.87 and −1.82), O3 −2.52 (principal values −3.83, −1.95 and −1.77).", "Static permittivity, with the ions free and the cell held: 24.0 along b, and from 22.4 to 24.2 in the plane of a and c, with a mean of 23.5. Of the 19.3 that the ions add to the mean, 2.28 comes from the vibration at 299 cm⁻¹ (kinetic energy 48% O and 40% Nb), 1.98 from that at 178 cm⁻¹ (48% O and 39% Ca) and 1.95 from that at 312 cm⁻¹ (43% O and 39% Nb). The lowest vibration that adds 0.1 or more is at 130 cm⁻¹ (46% Ca and 46% Nb), and adds 0.17. The polar vibrations' mean frequency, weighted by what each adds and taken over inverse squares, is 248 cm⁻¹.", "Optical vibrations at Γ, without the longitudinal shift, run from 125 to 831 cm⁻¹, and number 57. The lowest one's kinetic energy is 47% Nb, 36% Ca and 15% O, and the highest one's 100% O. With the field that a long polar wave brings, the polar vibrations reach 798 cm⁻¹ at most, so the highest frequency is still the 831 of one that isn't polar."]}, "run_times": {"this_calculation": ["Our DFT code, r²SCAN DFPT Γ-point phonons, permittivity and Born charges with their ground state (20 atoms, 36 k-points, 144-point k-mesh for the field's response in a reduced basis): 3.3 min on 16 vCPUs (AMD EPYC)."]}}